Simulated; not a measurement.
{"material": "amorphous La₅₃Si₃₀Ta₁₇ oxide", "nominal_atomic_percent": {"La": 18.79, "O": 64.54, "Si": 10.64, "Ta": 6.03}, "how_its_cells_were_made": "The learned potential PET-MAD-S 1.6 cooled 6 melts of about 100 atoms (starting temperature 3800 to 4100 K) at 84 to 91 K/ps, with its pressure corrected to DFT's, to 45% of their starting temperature, and then to 300 K in a few ps. VASP, in r²SCAN+rVV10 without spin, then relaxed each glass's atoms and volume at 0 K. Springs kept the hot anions from pairing. So fast a quench leaves more disorder than a real glass has, and the composition may really crystallise or unmix.", "cell": "Number 3 of 6. One cell's values scatter about the glass's.", "atoms_in_the_cell": {"La": 20, "O": 67, "Si": 11, "Ta": 6}, "structure": {"method": "A learned potential's quench, last relaxed in r²SCAN+rVV10 by our DFT code.", "cubic_cell_side_angstrom": 11.575, "positions_angstrom": {"La": [[2.34, 8.3, 4.05], [7.65, 2.35, 6.69], [1.08, 0.3, 2.52], [6.86, 9.3, 10.28], [10.23, 8.77, 9.47], [10.97, 0.14, 5.65], [0.34, 3.11, 10.74], [7.75, 2.56, 10.68], [2.98, 8.44, 10.75], [10.85, 6.33, 3.66], [3.45, 0.72, 11.23], [8.52, 6.01, 7.83], [4.39, 2.11, 3.57], [2.53, 5.2, 2.07], [7.5, 7.53, 3.87], [1.5, 5.97, 6.85], [8.07, 10.36, 6.84], [8.57, 6.25, 0.33], [4.9, 8.47, 6.88], [6.96, 4.16, 2.54]], "O": [[6.27, 10.04, 8.16], [1.8, 6.12, 3.95], [4.15, 10.18, 4.82], [0.35, 1.83, 4.4], [1.41, 0.12, 7.35], [4.63, 7.83, 9.21], [5.52, 9.04, 2.89], [0.87, 5.37, 0.21], [4.58, 3.87, 1.75], [10.84, 7.07, 7.6], [4.94, 4.12, 9.3], [2.83, 3.23, 11.34], [0.46, 8.03, 11.3], [6.67, 9.51, 5.11], [9.99, 1.71, 10.06], [7.24, 1.96, 1.65], [8.66, 0.52, 4.97], [6.65, 4.42, 0.06], [5.7, 6.07, 7.59], [8.77, 10.84, 9.52], [10.79, 9.95, 1.13], [9.34, 8.47, 2.82], [8.77, 8.35, 11.21], [8.51, 10.97, 2.25], [9.54, 0.83, 7.55], [6.88, 1.37, 8.87], [2.91, 4.21, 7.61], [5.32, 2.11, 11.15], [3.63, 7.38, 2.04], [11.23, 11.09, 9.14], [6.04, 0.04, 3.48], [10.46, 6.2, 10.23], [10.39, 9.57, 6.76], [7.03, 6.56, 10.0], [1.83, 9.83, 1.11], [8.72, 5.73, 2.72], [6.21, 0.52, 6.58], [2.24, 3.37, 3.59], [0.52, 7.86, 2.33], [3.19, 0.85, 1.98], [5.06, 11.1, 10.11], [5.09, 8.7, 0.29], [5.48, 6.94, 5.11], [0.04, 2.05, 1.21], [10.78, 10.64, 3.57], [3.35, 1.41, 5.51], [0.23, 7.79, 5.3], [2.86, 7.71, 6.3], [3.9, 10.68, 7.45], [9.72, 3.77, 0.69], [9.5, 2.15, 2.9], [1.51, 6.65, 9.48], [4.23, 5.84, 11.07], [9.24, 7.37, 5.57], [8.3, 8.31, 8.3], [7.5, 4.98, 5.59], [1.59, 10.7, 4.77], [5.03, 4.43, 4.17], [6.93, 2.43, 4.21], [11.36, 4.0, 2.9], [2.12, 10.34, 9.68], [0.28, 4.38, 5.41], [4.07, 1.77, 8.42], [6.35, 6.85, 1.82], [1.46, 1.28, 9.82], [8.25, 3.91, 8.53], [5.32, 3.48, 6.8]], "Si": [[10.56, 8.02, 6.3], [0.49, 8.92, 1.13], [0.44, 6.43, 10.66], [9.78, 9.98, 2.48], [5.13, 7.92, 1.71], [1.24, 11.49, 8.98], [10.45, 2.99, 1.92], [4.19, 3.34, 8.0], [9.83, 0.42, 9.11], [0.74, 3.39, 4.22], [5.6, 10.18, 4.07]], "Ta": [[5.42, 0.28, 8.33], [5.68, 5.16, 5.74], [5.34, 6.11, 9.51], [4.64, 3.81, 11.44], [7.86, 1.02, 3.21], [2.86, 11.35, 6.03]]}}, "density": {"method": "The volume that VASP's r²SCAN+rVV10 gave after the learned potential's quench.", "known_error": "It was 4% from the measured density (root mean square) in 45 oxide glasses and dense films.", "g_per_cm3": 5.62}, "thermal_conductivity": {"method": "Calculated by the harmonic theory of Allen and Feldman, in r²SCAN+rVV10 without spin, by our plane-wave PAW DFT code. That relaxed the cell's atoms again at its volume, to 0.003 eV/Å, and found its force constants by perturbation theory, at 500 eV and Γ. They were interpolated to 4×4×4 wavevectors, with the long-ranged forces of the Born charges. A mode's diffusivity sums its couplings to the others by the heat flux, and we gave that sum's delta function a Gaussian's standard deviation of 0.99 meV, which is four spacings of the lower half of the modes. The modes have Bose–Einstein statistics, and the structure is frozen at every temperature. Anharmonicity, the long free paths of sound waves, any electrons' heat and a film's interfaces are left out.", "known_error": "It usually reads low, and it failed its check on films. For about 55 bulk oxide glasses at room temperature, it gave a median 0.8 of the measured value, and 0.65 to 1.1 for eight in ten. About a quarter of those were measured as diffusivities, which we multiplied by our own heat capacities. For 19 oxide and nitride films the median was 0.8 too, but that range was 0.5 to 1.6, and it predicted the changes between one laboratory's films no better than assuming none. In–Zn and In–Ga–Zn oxides read 0.45 to 0.75, and no oxide of Hf or Zr could be checked. Other temperatures are nearly unchecked, and the cold values can be much lower still, as Si₃N₄'s was at 100 K.", "at_300_k_w_per_m_k": 0.615, "along_x_y_and_z_at_300_k_w_per_m_k": [0.615, 0.616, 0.613], "by_temperature_w_per_m_k": {"100 K": 0.345, "150 K": 0.452, "200 K": 0.526, "250 K": 0.578, "300 K": 0.615, "400 K": 0.663, "500 K": 0.691, "600 K": 0.708}}, "dielectric_response": {"method": "Perturbation theory in r²SCAN+rVV10 by our DFT code, on a shifted 2×2×2 mesh, with the ions' part from the harmonic modes at Γ. One soft mode can dominate that part in a cell.", "known_error": "These weren't themselves checked against measurements. In 356 oxide cells both constants were a median 2% above those of a method in VASP, whose static constant erred by about 25% against measured oxides. That one was 1.6 to 1.8 times too high for five of nine films with much La or Zr, and only 0.4 to 0.6 of the four highest measured constants, those of Nb₂O₅, SrTa₂O₆, LaLuO₃ and a bismuth borate.", "electronic_dielectric_constant": 3.62, "static_dielectric_constant": 17.8, "mean_born_charges_e": {"La": 4.08, "O": -2.25, "Si": 3.39, "Ta": 5.34}}, "run_times": ["r²SCAN+rVV10 relaxation, perturbation theory with a field and Allen–Feldman sums in our DFT code (104 atoms): 618 s on 16 vCPUs (AMD EPYC)."]}